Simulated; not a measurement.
{"formula": "PbMn5Br12", "space_group": "C2/m", "property": "electric field gradients and quadrupole couplings", "method": {"name": "r²SCAN+U+rVV10 (U = 1.7 eV on Mn)", "program": "dft", "known_error": "In our tests on 74 crystals, none a known magnet or with a U, 83 quadrupole couplings lay typically 10% from the measured ones, but small ones can be far off, and in four salts with nearly degenerate d orbitals Fe's Mössbauer splittings were mostly 1.6 to 3 times too large."}, "notes": ["The gradients are for atoms at rest. Vzz is the tensor's principal value of largest size. A coupling is the size of eQVzz/h, for the isotope's tabulated quadrupole moment Q (Stone, IAEA, INDC(NDS)-0833, 2021). A site's number counts its element's sites in the structure's order.", "Spin–orbit coupling is left out, which can move the gradients at and beside Pb. In our tests it moved some heavy elements' by next to nothing, and Bi's in Bi₂Se₃ by over half.", "We haven't compared a gradient at Pb with measurement, so the known error doesn't cover it.", "The gradients are those of the magnetic state, whose order, uneven filling of the orbitals or slight distortion can give a site a gradient or an asymmetry that the structure's symmetry forbids. Where it makes a site's atoms differ, the largest is given. An NQR line leaves out the hyperfine field of that order, which would split it.", "The remaining notes are on the crystal's structure and ground state.", "In our tests on five chlorides and bromides, the gap in r²SCAN with a U was up to 1.5 eV too narrow.", "With spin–orbit coupling a gap in r²SCAN+U+rVV10 is usually too narrow, so it needn't be nearer the real one than the gap without.", "r²SCAN+U+rVV10 can choose the wrong magnetic order, or give one to a crystal that really has none."], "caution": "Some of these results are doubtful; see the notes after them.", "structure": {"cell": {"a": 6.846, "b": 11.857, "c": 12.743, "beta": 100.31}, "sites": [["Pb", "2a", 0, 0, 0], ["Mn", "2d", 0, 0.5, 0.5], ["Mn", "4g", 0, 0.3333, 0], ["Mn", "4h", 0, 0.1663, 0.5], ["Br", "4i", 0.1263, 0, 0.3807], ["Br", "4i", 0.4109, 0, 0.1276], ["Br", "8j", 0.128, 0.3336, 0.3829], ["Br", "8j", 0.1417, 0.1842, 0.8724]], "relaxed_in": "r²SCAN+U+rVV10 (U = 1.7 eV on Mn)", "starting_structure": "a calculated one from the Alexandria database"}, "values": {"sites": {"Pb": {"Vzz_1e21_V_per_m2": 5.25, "asymmetry": 0.01}, "Mn1": {"Vzz_1e21_V_per_m2": 0.89, "asymmetry": 0.39, "isotope": "55Mn", "quadrupole_coupling_size_MHz": 7.13, "highest_NQR_line_MHz": 2.08}, "Mn2": {"Vzz_1e21_V_per_m2": -0.41, "asymmetry": 0.01, "isotope": "55Mn", "quadrupole_coupling_size_MHz": 3.29, "highest_NQR_line_MHz": 0.986}, "Mn3": {"Vzz_1e21_V_per_m2": 0.85, "asymmetry": 0.26, "isotope": "55Mn", "quadrupole_coupling_size_MHz": 6.78, "highest_NQR_line_MHz": 2.01}, "Br1": {"Vzz_1e21_V_per_m2": -5.01, "asymmetry": 0.0, "Vzz_axis": "at 58° to its shortest bond (to Mn)", "isotope": "79Br", "quadrupole_coupling_size_MHz": 37.4, "highest_NQR_line_MHz": 18.7}, "Br2": {"Vzz_1e21_V_per_m2": -2.39, "asymmetry": 0.89, "Vzz_axis": "at 49° to its shortest bond (to Mn)", "isotope": "79Br", "quadrupole_coupling_size_MHz": 17.9, "highest_NQR_line_MHz": 10.1}, "Br3": {"Vzz_1e21_V_per_m2": -6.15, "asymmetry": 0.01, "Vzz_axis": "at 58° to its shortest bond (to Mn)", "isotope": "79Br", "quadrupole_coupling_size_MHz": 45.9, "highest_NQR_line_MHz": 23.0}, "Br4": {"Vzz_1e21_V_per_m2": -2.41, "asymmetry": 0.89, "Vzz_axis": "at 49° to its shortest bond (to Mn)", "isotope": "79Br", "quadrupole_coupling_size_MHz": 18.0, "highest_NQR_line_MHz": 10.1}}}, "ground_state": {"method": "r²SCAN+U+rVV10", "program": "dft", "energy_above_hull_meV_per_atom": 19, "magnetic_order": "ferrimagnetic", "kind_of_order_is_decided_in_this_method": false}, "notes_on_the_results": {"notes": ["By Löwdin's projections, Br1's p orbital along the axis of Vzz holds 1.89 electrons, and the two across it 1.85 each on average; Br3's p orbital along the axis of Vzz holds 1.89 electrons, and the two across it 1.85 each on average; Br4's p orbital along the axis of Vzz holds 1.86 electrons, and the two across it 1.82 each on average. These counts move charge from anions to cations, so they compare only between sites with like neighbours, and to about 0.03 electron. In our tests an imbalance of under 0.2 electron followed the gradient poorly.", "Where the asymmetry is near 1, Vzz's sign and axis say little.", "The remaining notes are on the crystal's structure and ground state.", "The magnetic order is undecided, since the lowest states are too close to rank with confidence."]}, "run_times": {"this_property": ["r²SCAN+U+rVV10 single point with electric field gradients (18 atoms, 96 k-points, spin-polarised): 69 s on 16 vCPUs (Intel Xeon).", "r²SCAN+U+rVV10 single point (18 atoms, 96 k-points, spin-polarised): 2.3 min on 16 vCPUs (Intel Xeon).", "Together these used 55 vCPU-minutes."]}}